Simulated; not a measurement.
{"formula": "Cs3Bi2I6Cl3", "space_group": "P-3m1", "property": "relaxed structure and ground state", "method": {"name": "PBEsol", "program": "dft", "in_general": "The crystal is relaxed with density functional theory in a plane-wave PAW code, using PBEsol, a GGA functional, with spin. DFT starts from a learned potential's guess (PET-MAD or PET-OMat) where that lies near the starting structure, and from the starting structure too where the guess goes far. A few collinear magnetic orders are tried wherever a moment survives, and the relaxation keeps the starting symmetry unless such an order lowers it. All this is at 0 K, for perfectly ordered crystals, without zero-point energy, spin–orbit coupling, a Hubbard U or long-range dispersion forces.", "caveats": ["Spin–orbit coupling, which is left out, may narrow this gap. In our tests on 266 insulators with bismuth, pooled over methods from PBE and r²SCAN to hybrids and G₀W₀, it took 0.45 eV off the gap in the median, and up to 1.7."]}, "structure": {"cell": {"a": 8.19, "c": 9.931}, "sites": [["Cs", "1a", 0, 0, 0], ["Cs", "2d", "1/3", "2/3", 0.3214], ["Bi", "2d", "1/3", "2/3", 0.8371], ["I", "6i", 0.1624, 0.8376, 0.6708], ["Cl", "3e", 0.5, 0, 0]], "relaxed_in": "PBEsol", "starting_structure": "a calculated one, made by putting other elements into a structure from the Materials Project or the Crystallography Open Database and relaxing it with the learned potential PET-OMat", "before_relaxation": {"space_group": "P-3m1", "cell": {"a": 8.418, "c": 10.367}, "sites": [["Cs", "1a", 0, 0, 0], ["Cs", "2d", "1/3", "2/3", 0.3162], ["Bi", "2d", "1/3", "2/3", 0.8423], ["I", "6i", 0.1659, 0.8341, 0.679], ["Cl", "3e", 0.5, 0, 0]]}}, "values": {"volume_Å3_per_atom": 41.21, "density_g_per_cm3": 4.85, "formation_energy_eV_per_atom": -1.143, "band_gap_eV": 1.9, "least_direct_gap_eV": 1.94, "magnetic_order": "none"}, "notes_on_the_results": {"notes": ["Relaxed Cs₃Bi₂I₆Cl₃: space group P-3m1, 14 atoms in the primitive cell, 41.21 Å³ per atom, 4.85 g/cm³", "Neighbours: Cs1 has 6 I at 4.00 Å and 6 Cl at 4.10 Å [CsI₆Cl₆ cuboctahedron]. Cs2 has 3 Cl at 3.97 Å and 9 I (6 at 4.10 and 3 at 4.23 Å) [CsCl₃I₉ cuboctahedron]. Bi has 3 Cl at 2.86 Å and 3 I at 2.93 Å. I has 1 Bi at 2.93 Å and 4 Cs (1 at 4.00, 2 at 4.10 and 1 at 4.23 Å). Cl has 2 Bi at 2.86 Å (180° apart) and 4 Cs (2 at 3.97 and 2 at 4.10 Å).", "Formation energy: −1.143 eV per atom, from bcc Cs (space group Im-3m), rhombohedral Bi (space group R-3m), solid I₂ (space group Cmce) and Cl₂ molecules.", "Magnetism: no moments survive from a start with parallel spins.", "Band gap (PBEsol): 1.90 eV, indirect, from a point near k = (0.12, 0.08, 0) to Γ. At their nearest, the two edges' k-points lie 0.15 Å⁻¹ apart. The least direct gap is 1.94 eV, at Γ. Spin–orbit coupling, which is left out, may narrow this gap. In our tests on 266 insulators with bismuth, pooled over methods from PBE and r²SCAN to hybrids and G₀W₀, it took 0.45 eV off the gap in the median, and up to 1.7. Here k is in the reciprocal axes of the conventional cell."]}, "run_times": {"this_calculation": ["The learned potential PET-MAD, first guess at the structure, which DFT may not use (14 atoms): 13 s on 4 vCPUs (Intel Xeon).", "PBEsol single point (14 atoms, 18 k-points, spin-polarised): 11 s on 4 vCPUs (AMD EPYC).", "PBEsol relaxation (14 atoms, 18 k-points, 8 steps): 19 s on 4 vCPUs (AMD EPYC).", "PBEsol relaxation (14 atoms, 100 k-points, 2 steps): 24 s on 16 vCPUs (Intel Xeon).", "PBEsol single point with band energies (14 atoms, 18 k-points, bands at 50 k-points): 21 s on 16 vCPUs (Intel Xeon).", "PBEsol single point with band energies, 2 runs (14 atoms, 18 k-points): 11 s (bands at 21 k-points) and 14 s (bands at 32 k-points) on 4 vCPUs (AMD EPYC).", "Together these used 17 vCPU-minutes."]}}